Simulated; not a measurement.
{"formula": "Mg2Pt9Sn", "space_group": "P4/mmm", "property": "band gap", "method": {"name": "HSE06, without phonons or spin–orbit coupling", "program": "dft", "known_error": "In our tests HSE06 closed several narrow gaps, of up to 0.3 eV, and an optical one of 0.75 eV. A zero can also be false where the real crystal has a lower symmetry."}, "values": {"band_gap_eV": 0.0, "band_gap_with_spin_orbit_eV": null}, "structure": {"cell": {"a": 3.954, "c": 11.921}, "sites": [["Mg", "2g", 0, 0, 0.3372], ["Pt", "1c", 0.5, 0.5, 0], ["Pt", "2e", 0, 0.5, 0.5], ["Pt", "2h", 0.5, 0.5, 0.3366], ["Pt", "4i", 0, 0.5, 0.1732], ["Sn", "1a", 0, 0, 0]], "relaxed_in": "r²SCAN", "starting_structure": "a calculated one from the Alexandria database"}, "ground_state": {"method": "r²SCAN", "program": "dft", "energy_above_hull_meV_per_atom": 3, "band_gap_eV": 0.0, "band_gap_with_spin_orbit_eV": 0.0, "magnetic_order": "none"}, "notes_on_the_results": {"notes": ["HSE06 with spin–orbit coupling wasn't run, since so plain a metal would have no gap with it either."]}, "run_times": {"this_property": ["HSE06 single point with band energies (12 atoms, 147 k-points, bands at 15 k-points): 70 s on 16 vCPUs (AMD EPYC)."]}}